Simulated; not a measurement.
{"formula": "HfCu2Zn2", "space_group": "Pmmn", "property": "plasma frequency and Fermi velocity", "method": {"name": "r²SCAN", "program": "The DFT code and BoltzTraP2 26.3.1", "known_error": "In our tests on 28 metals, its plasma frequencies missed the measured ones by 13% in the median and were mostly too high, most of all in the magnets Fe and FeSn, at 1.7 and 2.6 times the measured."}, "notes": ["BoltzTraP2 interpolated the bands from 636 irreducible k-points. The sums over the Fermi surface are at 300 K, without spin–orbit coupling. The plasma frequency is Drude's, unscreened. All electrons are taken to have one mean free path λ, which isn't calculated. Correlations that make electrons heavier are left out."], "structure": {"origin_choice": 2, "cell": {"a": 2.988, "b": 4.21, "c": 11.585}, "sites": [["Hf", "2a", 0.25, 0.25, 0.2493], ["Cu", "2a", 0.25, 0.25, 0.6487], ["Cu", "2b", 0.25, 0.75, 0.9682], ["Zn", "2a", 0.25, 0.25, 0.8589], ["Zn", "2b", 0.25, 0.75, 0.53]], "relaxed_in": "r²SCAN", "starting_structure": "a calculated one from the Alexandria database"}, "values": {"plasma_frequency_eV": 4.91, "rms_fermi_velocity_1e5_m_per_s": 5.75, "resistivity_times_mean_free_path_1e-16_ohm_m2": 12.5, "lowest_plasma_frequency_eV": 3.37, "highest_plasma_frequency_eV": 6.13, "resistivity_times_mean_free_path_along_best_axis_1e-16_ohm_m2": 8.41, "resistivity_times_mean_free_path_along_worst_axis_1e-16_ohm_m2": 23.2}, "ground_state": {"method": "r²SCAN", "program": "dft", "energy_above_hull_meV_per_atom": 77, "magnetic_order": "none"}, "notes_on_the_results": {"notes": ["The plasma frequency is 6.13 eV along a, 4.84 along b and 3.37 along c, with a root mean square of 4.91. On their own k-mesh, these sums have 0.41 states per eV and atom at the Fermi level.", "The resistivity times λ is 8.41 × 10⁻¹⁶ Ω m² along a, 12.8 along b and 23.2 along c, with a harmonic mean of 12.5."]}, "run_times": {"this_property": ["r²SCAN single point with band energies, 5 runs (10 atoms, 330 k-points): from 8 s (bands at 100 k-points) to 20 s (bands at 240 k-points) on 16 vCPUs, summing to 76 s.", "BoltzTraP2, band interpolation and Boltzmann transport, 3 runs (10 atoms, 8 bands): from 6 s (100 irreducible k-points) to 8 s (636 irreducible k-points) on 4 vCPUs (AMD EPYC), summing to 21 s.", "Together these used 22 vCPU-minutes."]}}